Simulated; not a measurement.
{"formula": "BaIr2B2", "space_group": "I4/mmm", "property": "core-level shift in X-ray photoemission", "of": {"line": "B 1s", "reference": "ZrB₂, in space group 191"}, "method": {"name": "r²SCAN without spin–orbit coupling, with a core electron lifted to the Fermi level on one atom in a supercell of 45 atoms, and the valence electrons relaxed (ΔSCF). Our own script subtracts the reference crystal's result", "program": "VASP 6.6.1", "known_error": "In our tests on 43 lines of metals it missed the measured shifts by 0.3 eV on average, and Pd's and Pt's in intermetallics were about 0.6 too high."}, "notes": ["A positive shift is a higher binding energy than the reference's. The initial-state part is from the level's depth in the ground state, and the screening part is positive where the hole is screened less well than in the reference. Satellites, vibrations and surfaces are left out.", "The level's depth is from the crystal's own cell, and the screening part from two runs of the supercell with the same settings, with the hole and without. There the hole's atom is a species of its own, and the others may have softer PAW files.", "The reference was calculated at its measured structure."], "structure": {"cell": {"a": 3.936, "c": 11.465}, "sites": [["Ba", "2a", 0, 0, 0], ["Ir", "4d", 0, 0.5, 0.25], ["B", "4e", 0, 0, 0.3174]], "relaxed_in": "r²SCAN", "starting_structure": "a calculated one from the Materials Project"}, "values": {"binding_energy_from_the_fermi_level_eV": 188.06, "binding_energy_shift_eV": 0.16, "initial_state_part_eV": 0.54, "screening_part_eV": -0.38, "counted_from": "the Fermi level", "reference_counted_from": "the Fermi level"}, "ground_state": {"method": "r²SCAN", "program": "our DFT code", "energy_above_hull_meV_per_atom": 0, "magnetic_order": "none"}, "run_times": {"this_property": ["VASP, r²SCAN ground state with its core levels, 2 runs: 29 s (3 atoms, 8,379 k-points) and 47 s (5 atoms, 972 k-points) on 16 vCPUs (AMD EPYC).", "VASP, r²SCAN ΔSCF core-level binding energy from a ground state and a core-hole run, 2 runs: 4.2 min (45 atoms, 3×3×3 k-mesh) and 12 min (81 atoms, 48 k-points) on 16 vCPUs.", "Together these used 4.8 vCPU-hours.", "Its runs, timed or not, include those on its reference."]}}